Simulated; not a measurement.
{"film": "amorphous InGaZnO₄ (cooled at 3 K/ps)", "defect": "one added F", "series": "Added F atoms in amorphous InGaZnO₄ (cooled at 3 K/ps), from site to site", "method": "Plane-wave PAW DFT in our DFT code, at the one k-point (¼, ¼, ¼) and at the film's own fixed lattice. r²SCAN found the structures, with the middle of a smooth cutoff at 330 eV in the searches and then at 540 eV. HSE06, DD-PBE0 and HISS are single points at those structures, at 510 eV. DD-PBE0 has 1/ε∞ = 0.275 of exact exchange, by the film's calculated ε∞, and HISS is a double range-separated hybrid. An even number of electrons was relaxed without spin, and then tested for a lower magnetic state in r²SCAN, but not in the hybrids. \"HSE06, relaxed\" is no single point, but has each structure converged again in HSE06. At each charge DFT relaxed starting structures about the site. Where a first round of those gave a form of the wanted sort, with an even number of electrons, a learned potential proposed more. The lowest form of that sort was taken, which needn't be the lowest in the cell. Where hops were searched, it then settled, step by step, into any lower minimum that it reaches with its charge kept, either over less than 0.2 eV or, if that minimum is no hop away, by a way no higher than its lowest hop. The film wasn't annealed about it. Only the ion F⁻ was searched, between the film's atoms or in the place of an O that it pushes out. The first starts lay within about 3.5 Å of the chosen O, and were followed wherever they relaxed to. A formation energy has the Fermi level at the same method's conduction edge, counts F from ½F₂ at rest, and has Kumagai and Oba's correction for a charge's images. The edges are from a 2×2×2 mesh through Γ. Electrons that spread over more than a quarter of the atoms are the band's, and give no value. Atoms' charges and spins, lengths and harmonic wavenumbers are r²SCAN's, the last with all but the defect's own atoms held. A free energy adds the ideal gases, those atoms' modes and an O₂'s spin states, less the chosen O's three modes for each O of the film that those atoms include or replace, and no other change in the film's vibrations or edges. To see whether the glass itself had relaxed, each of r²SCAN's forms was undone and relaxed, which can miss a gain. A form one hop away wasn't, and may include one. It's the end of a hop that was recorded, and others may end lower. In, Ga and Zn count as bonded to O, F or N within 2.65, 2.35 and 2.5 Å, and to Cl within 0.35 more. Two anions are bonded within 2.1 Å, or 2.3 with Cl. A metal's count of O leaves out an added O₂. Its bond to O is broken or made if it passes that length by 0.15 Å on both sides. Coordinates are in Å from the middle of the defect's anions, or from the O that has most of a lone hole, as are a form's distances to the chosen site and to other forms. The film's change leaves out any atom that is added or taken out, with its bonds.", "film's_making": "The film is modelled by 8 cubic, periodic and stoichiometric cells of 168 atoms, with no surface and no hydrogen of their own. A learned potential cooled each from a melt, at 3 K/ps from 1,900 to 700 K, at no pressure. r²SCAN relaxed the cells to zero pressure, though a cube keeps a shear stress of about 1 GPa, and aged them: it put a vacancy (neutral, and +2) or a proton at each O, or a hydride beside each metal atom, relaxed, undid that and relaxed again, and kept any form that was over 0.04 eV lower with no O–O or metal–metal bond. A wider search can still find lower ones. A sputtered or ALD film isn't made so, and its structure may differ.", "known_errors": "At 30 sites of ten such defects in three compositions, r²SCAN's search was repeated with up to twice the starts and other random shakes. Of their 55 forms, 51 kept their energy within 0.05 eV. The other four differed by 0.3 to 0.5 eV (20 to 35% of r²SCAN's mean gap), two each way, so a search can miss a lower form. In cells four times as large, relaxed again in r²SCAN at the lower cutoff and with no new search, 55 formation energies moved by 0.13 eV, and 39 levels by 0.12 (root mean squares; both about 9% of that gap). Those of charged added O, of two holes and of two trapped electrons moved by up to 0.5. At the same structures, 16 r²SCAN levels differed in VASP by 0.04 eV, and 47 formation energies by 0.08 (root mean squares; 3 and 6% of that gap).", "lab_check": "No energy or level of this defect in an amorphous film was compared with a measurement, so those and their trends with composition are unchecked. In crystals, the enthalpies of making ZnF₂ and GaF₃ from their metals' oxides and F₂, with O₂ given off, were compared with measured ones, at 298 K and with r²SCAN's harmonic modes. HSE06's were 2.5% off (0.05 eV for each F; a root mean square), within our bar of 0.2 eV, r²SCAN's and DD-PBE0's 3%, and HISS's 6%. HSE06's gap of amorphous InGaZnO₄ is 21% under measured ones, and DD-PBE0's and HISS's are 8 to 9% over.", "cell": {"atoms": "In24 Ga24 Zn24 O96", "side_Å": 12.95, "film's_density_g/cm³": 5.88}, "site": "cell 2, site 92, an O that was chosen at random, apart from its cell's others, though its defect then led to a lower form of the cell", "cell's_gap_eV": {"r²SCAN": 1.59, "HSE06": 2.76, "DD-PBE0": 3.7, "HISS": 3.7, "HSE06, relaxed": 2.8}, "calculated_static_permittivity_in_the_correction": 12.8, "charges": [{"charge": "−1", "starting_structures": "54", "it_is": "a fluoride ion", "its_anions": [{"atom": "F", "its_metals_(and_how_many_O_each_has)": "Zn at 2.01 Å (4 O), In at 2.10 Å (5 O), Zn at 2.44 Å (4 O)", "Bader_charge_e": -0.81}], "from_the_chosen_site_Å": 4.84, "film's_change": {"furthest_move": "O by 1.30 Å", "move_over_0.5_Å": "2 O", "bonds_broken": "1 In–O, 1 Ga–O and 1 Zn–O", "bonds_made": "1 Zn–O"}, "atoms_within_3.5_Å_xyz": "F 0.00 0.00 0.00; Zn -1.21 1.09 -1.17; In 1.83 -0.99 0.29; Zn -1.01 -1.89 -1.16; O 0.48 2.02 -1.59; O -2.32 -0.54 -1.13; O 0.69 -2.60 -0.41; O 2.42 0.91 1.00; O -1.78 -0.56 2.06; Zn 1.21 2.57 0.28; O 1.10 -1.18 2.40; Ga -1.33 1.23 2.26; O -2.21 1.75 0.71; O 2.37 -0.65 -1.86; O 0.30 2.06 2.30; Ga 1.70 0.98 -2.52; Ga -0.63 -1.87 2.61", "its_own_atoms'_wavenumbers_cm⁻¹": [468, 241, 181], "formation_energy_eV": {"r²SCAN": -3.11, "HSE06": -3.12, "DD-PBE0": -3.59, "HISS": -3.9, "HSE06, relaxed": -3.14}, "of_which_the_images'_correction_in_r²SCAN_eV": 0.11, "to_add_for_a_free_energy_eV": {"against": "1 bar of F₂", "100 °C": 0.33}}], "repeats": [{"method": "r²SCAN in VASP 6.6.1, with its usual PAW potentials (In_d, Ga_d, Zn, O and F), at 600 eV and at the same k-point and structures. Where a filled level lies within 0.5 eV of the conduction edge, the lower of a singlet and a triplet is taken. A charged cell's PBEsol start warns of BRMIX, as it begins from neutral atoms. The gases, the alignment, the gap and the edge are VASP's own, the last two from a run at Γ alone.", "cell's_gap_eV": 1.55, "formation_energy_by_charge_eV": {"−1": -3.05}}], "notes": ["Adding this defect and undoing it lowered the cell by 0.09 eV in r²SCAN, so the search began again from the lower cell, in which the chosen O may have moved, and all values are counted from that."], "note_on_the_runs": "A run of rough relaxations has up to four, with the time of all and the steps of the longest.", "run_times": ["rough r²SCAN relaxations of a search, in our DFT code, 34 runs (168 to 169 atoms): 58 to 1,670 s each on 4 vCPUs (AMD EPYC, Intel Xeon).", "relaxations with a learned potential, and not DFT, 2 runs (169 atoms): 7 s each on one shared H100.", "r²SCAN relaxation and single point, in our DFT code, 3 runs (168 to 169 atoms): 199 to 279 s each on 8 vCPUs (AMD EPYC).", "single points in HSE06, DD-PBE0, HISS, with the search for lower states, in our DFT code, 2 runs (168 to 169 atoms): 45 to 49 s each on one H100.", "HSE06 relaxation and single point, in our DFT code, 2 runs (168 to 169 atoms): 26 s each on one H100.", "r²SCAN force constants by finite differences, in our DFT code, 2 runs (168 to 169 atoms): 190 to 533 s each on 8 vCPUs (AMD EPYC, Intel Xeon).", "the molecule F₂ in each method, with its modes, in our DFT code (2 atoms): 213 s on 8 vCPUs (Intel Xeon).", "rough r²SCAN relaxations of a search, in our DFT code (168 atoms): 53 s on 8 vCPUs (AMD EPYC).", "single points in r²SCAN, HSE06, DD-PBE0, HISS, with the search for lower states, in our DFT code (168 atoms): 129 s on one H100.", "single points in HSE06, with the search for lower states, in our DFT code (168 atoms): 39 s on one H100."]}